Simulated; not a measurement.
{"formula": "Zr3Ta2Ga3", "space_group": "P6_3/mcm", "property": "electric field gradients and quadrupole couplings", "method": {"name": "r²SCAN", "program": "dft", "known_error": "In our tests on 74 crystals, 83 quadrupole couplings of various elements lay typically 10% from the measured ones, and within 25% four times in five, though small ones can be far off."}, "notes": ["The gradients are for atoms at rest. Vzz is the tensor's principal value of largest size. A coupling is the size of eQVzz/h, for the isotope's tabulated quadrupole moment Q (Stone, IAEA, INDC(NDS)-0833, 2021).", "Spin–orbit coupling is left out, which can move the gradients at and beside Ta. In our tests it moved some heavy elements' by next to nothing, and Bi's in Bi₂Se₃ by over half."], "caution": "Some of these results are doubtful; see the notes after them.", "structure": {"cell": {"a": 7.955, "c": 5.477}, "sites": [["Zr", "6g", 0.2491, 0, 0.25], ["Ta", "4d", "1/3", "2/3", 0], ["Ga", "6g", 0.6032, 0, 0.25]], "relaxed_in": "r²SCAN", "starting_structure": "a calculated one from the Open Quantum Materials Database"}, "values": {"sites": {"Zr": {"Vzz_1e21_V_per_m2": -5.35, "asymmetry": 0.41, "isotope": "91Zr", "quadrupole_coupling_size_MHz": 22.8, "highest_NQR_line_MHz": 6.62}, "Ta": {"Vzz_1e21_V_per_m2": -14.2, "asymmetry": 0.0, "isotope": "181Ta", "quadrupole_coupling_size_MHz": 1088, "highest_NQR_line_MHz": 233}, "Ga": {"Vzz_1e21_V_per_m2": 4.91, "asymmetry": 0.3, "Vzz_axis": "along c", "isotope": "69Ga", "quadrupole_coupling_size_MHz": 20.3, "highest_NQR_line_MHz": 10.3}}}, "ground_state": {"method": "r²SCAN", "program": "dft", "energy_above_hull_meV_per_atom": 3, "magnetic_order": "none"}, "notes_on_the_results": {"notes": ["By Löwdin's projections, Ga's p orbital along the axis of Vzz holds 0.83 electrons, and the two across it 0.93 each on average. These counts move charge from anions to cations, so they compare only between sites with like neighbours, and to about 0.03 electron. In our tests an imbalance of under 0.2 electron followed the gradient poorly.", "At Zr and Ta, a coarser mesh of k-points may change the gradient by up to a quarter, or by 0.04 × 10²¹ V/m² where it is small."]}, "run_times": {"this_property": ["r²SCAN single point with electric field gradients (16 atoms, 768 k-points): 15 s on 16 vCPUs (AMD EPYC).", "r²SCAN single point with electric field gradients (16 atoms, 441 k-points): 27 s on 4 vCPUs (AMD EPYC).", "r²SCAN single point (16 atoms, 441 k-points): 36 s on 4 vCPUs (AMD EPYC).", "Together these used 8.2 vCPU-minutes."]}}